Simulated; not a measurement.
{"formula": "La3Se4", "space_group": "I-43d", "property": "sound speeds, the Debye temperature, and rough estimates of the thermal conductivity", "method": {"name": "Christoffel's equation for sound, starting from the crystal as relaxed in RPBE", "program": "dft", "run_in": "RPBE", "by_quantity": ["Debye temperature, longitudinal speed of sound, transverse speed of sound: RPBE, from the elastic constants"], "in_general": "The elastic constants, from strained cells in the ground state's own method, give the speeds and the Debye temperature. Cahill's model gives the conductivity of a glass, and Slack's formula a rough one for the crystal, with no scattering calculated and the anharmonicity guessed from Poisson's ratio. In our test on 51 measured crystals, with r²SCAN's elastic constants, Slack's was typically off by a factor of 2.6, either way. The ground state's own program gives the stresses. Our own scripts fit the elastic constants to them, and apply the published formulas."}, "caution": "Some of these results are doubtful; see the notes after them.", "values": {"longitudinal_sound_speed_of_a_polycrystal_in_km/s": 3.52, "shear_sound_speed_of_a_polycrystal_in_km/s": 1.63, "Debye_mean_of_the_sound_speeds_in_km/s": 1.84, "highest_sound_speed_in_any_direction_in_km/s": 3.56, "lowest_sound_speed_in_any_direction_in_km/s": 1.53, "acoustic_impedance_of_a_polycrystal_in_MRayl": 22.0, "Debye_temperature_from_the_elastic_constants_in_K": 180, "least_lattice_thermal_conductivity_at_300_K_by_Cahill's_model_in_W/(m_K)": 0.4, "lattice_thermal_conductivity_at_300_K_by_Slack's_formula_in_W/(m_K)": null}, "structure": {"cell": {"a": 9.193}, "sites": [["La", "12a", 0.375, 0, 0.25], ["Se", "16c", 0.0743, 0.0743, 0.0743]], "relaxed_in": "RPBE", "starting_structure": "a measured one from the Crystallography Open Database"}, "notes_on_the_results": {"notes": ["Sound, from the elastic constants by the DFT code's RPBE: in a polycrystal 3.52 km/s lengthwise and 1.63 in shear, from a bulk modulus of 55.4 GPa, a shear modulus of 16.6 GPa and a density of 6.26 g/cm³. Its acoustic impedance is 22.0 MRayl.", "The three waves' speeds in km/s are 3.46, 1.70 and 1.70 along a. Over all directions they range from 1.53 to 3.56.", "Debye temperature: 180 K, from a mean speed of 1.84 km/s, which is over the single crystal's directions and weights the slowest waves most.", "Cahill's model gives 0.40 W/(m K) at 300 K for the conductivity that its lattice would have as a glass, which is roughly the least that it could have.", "In RPBE it is a metal, whose electrons carry and scatter heat, so Slack's estimate is left out.", "A strain moves atoms by up to 0.12 Å, so a constant may depend on the strain's size."]}, "run_times": {"this_calculation": ["RPBE relaxation in a fixed cell for the elastic constants, 7 runs (14 atoms, 9×9×9 k-mesh): from 12 s (1 step) to 5.9 min (7 steps) on 16 vCPUs, summing to 18 min.", "RPBE single point for the elastic constants (14 atoms, 9×9×9 k-mesh): 40 s on 4 vCPUs (Intel Xeon).", "Together these used 4.8 vCPU-hours."]}}